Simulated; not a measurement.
{"formula": "CaPd3Ti4O12", "space_group": "Im-3", "property": "Seebeck coefficient against doping and temperature", "of": {"carriers": "holes"}, "method": {"name": "Boltzmann equation at a constant relaxation time, on r²SCAN's bands with spin–orbit coupling", "program": "The DFT code and BoltzTraP2 26.3.1", "known_error": "In our tests on 18 doped crystals with gaps under 1 eV in r²SCAN, it missed 76 measured coefficients by 24 μV/K in the median, and nine in ten by under 100."}, "notes": ["BoltzTraP2 interpolated the bands from 67 k-points that symmetry leaves distinct, and misses further points near the edges by about 1 meV.", "Each mass is that of one parabolic band with as many holes and the same conductivity or Seebeck coefficient. Those are of the holes alone, and count the undoped crystal's own among them.", "While one sign of carrier conducts, the coefficient depends on how the relaxation time changes with energy, and not on its length. The second set of values has scattering in proportion to the density of states, which in doped crystals missed measurements by more, nearly always falling short, and sometimes had the wrong sign.", "Doping only moves the Fermi level in the static crystal's bands, which is crude at 10²¹ per cm³. Phonon drag and polarons are left out, and whether the crystal can be so doped or so heated isn't calculated.", "The remaining notes are on the crystal's structure and ground state.", "The measured crystal that matches it was made under high pressure, and may be only metastable at normal pressure."], "caution": "Some of these results are doubtful; see the notes after them.", "values": {"net_doping_per_cm3": [1e+18, 1e+19, 1e+20, 1e+21], "seebeck_coefficient_microvolt_per_K": {"300 K": [762, 564, 366, 173], "600 K": [1, 613, 438, 242], "900 K": [-393, -288, 352, 264]}, "seebeck_coefficient_with_scattering_by_density_of_states_microvolt_per_K": {"300 K": [721, 523, 323, 116], "600 K": [-372, 521, 384, 187], "900 K": [-450, -413, 198, 225]}, "conductivity_over_relaxation_time_1e18_per_ohm_m_s": {"300 K": [0.0043, 0.043, 0.43, 4.4], "600 K": [0.0082, 0.035, 0.34, 3.3], "900 K": [0.23, 0.19, 0.29, 2.5]}, "undoped_seebeck_coefficient_microvolt_per_K": {"600 K": -519, "900 K": -401}, "undoped_seebeck_coefficient_with_scattering_by_density_of_states_microvolt_per_K": {"600 K": -626, "900 K": -451}, "undoped_conductivity_over_relaxation_time_1e18_per_ohm_m_s": {"600 K": 0.011, "900 K": 0.23}, "undoped_carriers_of_each_sign_per_cm3": {"600 K": 5.5e+17, "900 K": 1.4e+19}, "fermi_level_below_the_valence_band_top_eV": {"300 K": [-0.17, -0.11, -0.05, 0.02], "600 K": [-0.39, -0.28, -0.16, -0.03], "900 K": [-0.44, -0.41, -0.29, -0.1]}, "conductivity_mass_in_electron_masses": {"300 K": [6.5, 6.5, 6.5, 6.4], "600 K": [8.2, 8.2, 8.2, 8.5], "900 K": [11, 11, 11, 11]}, "seebeck_mass_in_electron_masses": {"300 K": [8.0, 8.0, 7.9, 7.6], "600 K": [7.0, 7.0, 7.0, 6.8], "900 K": [5.7, 5.7, 5.7, 5.5]}, "highest_power_factor_over_relaxation_time_1e10_W_per_m_K2_s": {"300 K": 13, "600 K": 19, "900 K": 17}, "doping_at_that_power_factor_per_cm3": {"300 K": 1e+21, "600 K": 1e+21, "900 K": 1e+21}, "seebeck_coefficient_at_that_power_factor_microvolt_per_K": {"300 K": 173, "600 K": 242, "900 K": 264}, "gap_of_these_bands_eV": 0.77}, "structure": {"cell": {"a": 7.494}, "sites": [["Ca", "2a", 0, 0, 0], ["Pd", "6b", 0, 0.5, 0.5], ["Ti", "8c", 0.25, 0.25, 0.25], ["O", "24g", 0, 0.179, 0.2947]], "relaxed_in": "r²SCAN", "starting_structure": "a measured one from the Crystallography Open Database"}, "ground_state": {"method": "r²SCAN", "program": "dft", "energy_above_hull_meV_per_atom": 80, "magnetic_order": "none"}, "notes_on_the_results": {"notes": ["The undoped crystal's own electrons and holes change the coefficient by 10 μV/K or more up to 10¹⁹ per cm³ at 600 K and up to 10²⁰ at 900 K, and the second set's often at heavier doping and lower temperature too. Those values, of which some even have their sign reversed, hang on the gap, and on giving electrons and holes the same relaxation time. r²SCAN usually makes a gap too narrow. HSE06 gives these bands a gap of 2.12 eV.", "The holes are so heavy that they may hop rather than move in bands, which the calculation assumes.", "The bands have a gap of 0.77 eV, against a gap of 0.78 eV without spin–orbit coupling.", "Within 0.3 eV of their top, the valence bands have maxima at Γ (one valley) and at Γ (one valley, shared by 2 bands, 0.09 eV lower).", "The undoped values hang on the gap, and the coefficient above all on the assumption that electrons and holes have the same relaxation time. At 300 K the gap is too wide for the sums to give them.", "The highest power factor is sought among the dopings of 10¹⁷ to 10²¹ per cm³ that give the coefficient the carriers' own sign, and leave the Fermi level within 0.5 eV of the gap. At 300, 600 and 900 K it is still rising at one of those limits.", "The remaining notes are on the crystal's structure and ground state.", "In our tests on compounds of Rh, Ir, Pd, Pt or Au with oxygen or a halogen, so narrow a gap in r²SCAN was typically 45 to 65% narrower than HSE06's, which may itself be too wide."]}, "run_times": {"this_property": ["r²SCAN+SOC single point with band energies, 2 runs (20 atoms, 5×5×5 k-mesh): 14 s (bands at 18 k-points) and 31 s (bands at 73 k-points) on 16 vCPUs (AMD EPYC).", "BoltzTraP2, band interpolation and Boltzmann transport (20 atoms, 17 bands, 67 irreducible k-points): 6 s on 4 vCPUs (AMD EPYC).", "BoltzTraP2, band interpolation and search for valleys (20 atoms, 17 bands, 67 irreducible k-points): 3 s on 4 vCPUs (AMD EPYC).", "Together these used 13 vCPU-minutes."]}}